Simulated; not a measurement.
{"formula": "TiTcGa", "space_group": "I4mm", "property": "electric field gradients and quadrupole couplings", "method": {"name": "r²SCAN", "program": "dft", "known_error": "In our tests on 74 crystals, 83 quadrupole couplings of various elements lay typically 10% from the measured ones, and within 25% four times in five, though small ones can be far off."}, "notes": ["The gradients are for atoms at rest. Vzz is the tensor's principal value of largest size. A coupling is the size of eQVzz/h, for the isotope's tabulated quadrupole moment Q (Stone, IAEA, INDC(NDS)-0833, 2021).", "The remaining notes are on the crystal's structure and ground state.", "In an intermetallic compound, boride, carbide or silicide of a transition metal, the gap in r²SCAN can be too wide as well as too narrow."], "values": {"sites": {"Ti": {"Vzz_1e21_V_per_m2": -1.07, "asymmetry": 0.0, "isotope": "49Ti", "quadrupole_coupling_size_MHz": 6.39, "highest_NQR_line_MHz": 1.37}, "Tc": {"Vzz_1e21_V_per_m2": -11.3, "asymmetry": 0.0, "isotope": "99Tc", "quadrupole_coupling_size_MHz": 35.1, "highest_NQR_line_MHz": 5.85}, "Ga": {"Vzz_1e21_V_per_m2": -4.96, "asymmetry": 0.0, "Vzz_axis": "along c (along its bonds to Tc and Ti)", "isotope": "69Ga", "quadrupole_coupling_size_MHz": 20.5, "highest_NQR_line_MHz": 10.2}}}, "structure": {"cell": {"a": 3.244, "c": 8.446}, "sites": [["Ti", "2a", 0, 0, 0], ["Tc", "2a", 0, 0, 0.3442], ["Ga", "2a", 0, 0, 0.6779]], "relaxed_in": "r²SCAN", "starting_structure": "a calculated one from the Open Quantum Materials Database"}, "ground_state": {"method": "r²SCAN", "program": "dft", "energy_above_hull_meV_per_atom": 0, "magnetic_order": "none"}, "notes_on_the_results": {"notes": ["By Löwdin's projections, Ga's p orbital along the axis of Vzz holds 0.94 electrons, and the two across it 0.80 each on average. These counts move charge from anions to cations, so they compare only between sites with like neighbours, and to about 0.03 electron. In our tests an imbalance of under 0.2 electron followed the gradient poorly."]}, "run_times": {"this_property": ["r²SCAN single point with electric field gradients (3 atoms, 864 k-points): 10 s on 4 vCPUs (Intel Xeon).", "r²SCAN single point (3 atoms, 864 k-points): 13 s on 4 vCPUs (Intel Xeon).", "Together these used 92 vCPU-seconds."]}}